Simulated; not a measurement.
{"step": "SiHCH3* → CH3* + SiH*", "face": "NiSi(010)", "about": "Part of a network of reactions for the thermal atomic layer deposition of NiSi on itself. The slab was cut from the crystal at rev-vdW-DF2's lattice (a = 5.156, b = 3.364, c = 5.600 Å), and is 6.7 Å thick, with its lowest 40% of atoms held and Ni and Si outermost. In rev-vdW-DF2 its surface energy is 16% above that of the lowest face that was tried, (111), at chemical potentials midway between those of the film's equilibria with its two neighbouring solids. In rev-vdW-DF2's tests of this slab with Cl, CO and an adatom, a finer k-mesh than the energies' moved an energy of adsorption by up to 0.01 eV (0.9%), a wider cell (where the site was the same) by 0.05 eV (3.9%), and more held layers by 0.03 eV (2.3%), where the percentages are of those energies' mean size. Large adsorbates in the wide cell also shift the top atoms sideways, by up to 0.5 Å, which those tests don't cover. ", "method": "Plane-wave PAW DFT in our DFT code. rev-vdW-DF2 made the structures and vibrations, from starts that learned potentials proposed, and r²SCAN+rVV10, optB88-vdW and RPBE are single points on those structures. optB88-vdW is close kin to rev-vdW-DF2, so their agreement shows little, and RPBE has no dispersion, so it binds large fragments too weakly. A star marks what is adsorbed. Each fragment is alone in its cell on a clean face, where a film that grows is crowded and rough. Energies are electronic, with no zero-point energy unless they say so. The slab is Ni40Si40, with its lowest 32 atoms held, in a cell of 1.16 nm² by 22.5 Å, with a dipole correction. Its k-mesh is 2×2 shifted for structures and 3×3 shifted for energies, which are extrapolated from a Gaussian smearing of 0.2 eV. Each energy had a search for lower electronic states. rev-vdW-DF2's also tested for a magnet, and the other methods have spin only where it found one. Wavenumbers are with the slab held still, so by the reduced mass the stretch of a bond to one of its atoms is too low, by up to about half where that atom is much the lighter. Reactants and products are each at their lowest found, and apart, from runs that aren't among those timed here. Atoms count as bonded within 1.22 times the sum of their covalent radii plus 0.1 Å, and hollows of different stacking aren't told apart.", "search": "The learned potential PET-MAD began 18 scans and 40 guesses with the bonds half made, and refined the lowest, which it also tried at 24 other places. Another learned potential climbed from 32 copies of the lowest tops. DFT tried 1 of the lowest paths, and a lower one may exist. Moves between sites and conformers are taken to be faster than the step. One calculator jumped between all these structures, which is the likely cause of any warning on its trajectory's energy.", "known_errors": ["Against 15 barriers of small molecules on Ru, Rh, Ir and NiAl, derived from measurements (three are those of functionals that match molecular beams, one of them RPBE), the mean absolute error was 0.41 eV (46% of the mean size) in rev-vdW-DF2, 0.50 (55%) in r²SCAN+rVV10, 0.35 (39%) in optB88-vdW and 0.16 (18%) in RPBE. On average rev-vdW-DF2 put the 7 from the gas 0.56 eV (77%) too low, the 5 splittings on the surface 0.29 eV (31%) too low and the 3 recombinations 0.28 eV (22%) too high. In rev-vdW-DF2, 29 differences between them of over 0.2 eV (0.87 on average) were 58% off, and 86% had the right sign. So rev-vdW-DF2 missed our pass mark (0.2 eV and 25%, with differences under 50% off and 85% right in sign). RPBE met it. Trends between faces are barely tested. No measured case had a halogen, a precursor or a large ligand, or was on Mo or a silicide.", "A random 162 steps were searched again on PET-MAD alone, about three times as hard and from another seed. In rev-vdW-DF2 its top was over 0.1 eV lower (about 14% of a typical barrier) in 24, and that much higher in 11. Only 10 of the lower ones were converged saddles that lead to the products, and those were at most 0.5 eV lower.", "As a test of the program alone, VASP made r²SCAN+rVV10 single points on the same structures for 1099 steps of smaller fragments without spin. Its barriers differed from our DFT code's by a mean 0.004 eV (0.6% of their mean size), and by at most 0.03."], "outcome": "The top is a saddle that was converged on DFT's forces, with a negative curvature along its mode. DFT relaxations from its two sides gave the structures before and after it. Those could stop at 0.05 eV/Å, so either may be a shelf and no true minimum.", "top_above_the_reactants_eV": {"rev-vdW-DF2": 0.86, "r²SCAN+rVV10": 0.89, "optB88-vdW": 0.9, "RPBE": 1.06, "range": "0.20 eV, 22% of their mean size (0.04 eV without RPBE)"}, "reaction_energy_eV": {"rev-vdW-DF2": -0.06, "r²SCAN+rVV10": -0.04, "optB88-vdW": -0.06, "RPBE": 0.05, "range": "0.11 eV, of values near zero (0.02 eV without RPBE)", "signs": "differ, but only by RPBE's"}, "rates": {"about": "By transition-state theory, at kT/h over the highest in free energy of the top and the two sides, with no tunnelling, diffusion or count of equivalent paths. Where two fragments meet, a constant is per site, and is to be multiplied by both coverages. The adsorbate's atoms vibrate harmonically on a rigid slab, with imaginary modes and those under 50 cm⁻¹ raised to that, which understates the entropy of what is loosely bound.", "°C": [200, 300, 400], "forward": {"rev-vdW-DF2_zero_point_change_to_the_top_eV": -0.04, "rev-vdW-DF2_prefactor_over_the_top_at_300_°C_per_s": "2.0e+12", "log10_rate_constant_per_s": {"rev-vdW-DF2": [3.6, 5.1, 6.2], "r²SCAN+rVV10": [3.2, 4.9, 6.0], "optB88-vdW": [3.2, 4.8, 5.9], "RPBE": [1.5, 3.4, 4.7], "range": [2.1, 1.7, 1.5], "range_without_RPBE": [0.4, 0.3, 0.3]}}, "backward": {"rev-vdW-DF2_zero_point_change_to_the_top_eV": -0.02, "rev-vdW-DF2_prefactor_over_the_top_at_300_°C_per_s": "3.4e+12", "log10_rate_constant_per_s": {"rev-vdW-DF2": [2.9, 4.6, 5.8], "r²SCAN+rVV10": [2.8, 4.5, 5.7], "optB88-vdW": [2.5, 4.3, 5.5], "RPBE": [2.0, 3.9, 5.2], "range": [0.9, 0.7, 0.6], "range_without_RPBE": [0.4, 0.3, 0.3]}}}, "in_rev-vdW-DF2": {"apart": {"SiHCH3*": "Si to 1 Ni and 2 Si; H to 1 Ni", "CH3*": "C to 1 Si", "SiH*": "Si to 2 Ni and 2 Si"}, "along_the_path": {"before": {"eV_against_the_top_on_the_structures_mesh": -0.87, "parting_C1–Si5_Å": 1.88, "bonded": "Si to 1 Ni and 2 Si; H to 1 Ni"}, "top": {"eV_against_the_top_on_the_structures_mesh": 0.0, "parting_C1–Si5_Å": 2.11, "bonded": "C to 1 Si; Si to 1 Ni and 2 Si"}, "after": {"eV_against_the_top_on_the_structures_mesh": -0.97, "parting_C1–Si5_Å": 3.48, "bonded": "C to 1 Si; Si to 2 Ni and 2 Si"}}, "at_the_top": {"bonds_to_the_slab_Å": {"C1–Si(s)": [2.23], "Si5–Ni(s)": [2.27], "Si5–Si(s)": [2.35, 2.48]}, "own_bonds_Å": {"C1–H2": 1.11, "C1–H3": 1.1, "C1–H4": 1.1, "C1–Si5": 2.11, "Si5–H6": 1.5}, "bader_charge_e": -0.07, "bader_charges_e": {"C1": -0.76, "H2": 0.04, "H3": 0.05, "H4": 0.07, "Si5": 1.16, "H6": -0.62}, "work_function_eV": {"clean": 5.01, "with_it": 4.58}, "d_band_centre_of_the_bonded_atoms_when_clean_eV": -1.77, "largest_move_of_a_slab_atom_Å": 0.13, "wavenumbers_cm-1": "126i 125 162 220 283 313 393 518 601 710 737 1206 1343 1367 2063 2847 2929 3015", "structure_Å": "C1 0.00 0.00 2.00; H2 -0.33 -1.05 1.85; H3 1.10 -0.02 2.00; H4 -0.40 0.21 3.01; Si5 -0.63 1.92 1.41; H6 -0.85 2.45 2.80; Si(s) -1.00 -0.10 0.01; Si(s) 1.18 2.60 0.07; Ni(s) -2.36 1.68 -0.05"}}, "run_times": ["a search for a fragment's poses with the learned potential PET-MAD (86 atoms): 165 s on 16 vCPUs (AMD EPYC).", "a search for a step's saddles with the learned potential PET-MAD (86 atoms): 938 s on 16 vCPUs (Intel Xeon).", "rev-vdW-DF2 search for a saddle and its ends in our DFT code, with the learned potential PET-MAD choosing the steps (86 atoms): 743 s on 16 vCPUs (Intel Xeon).", "rev-vdW-DF2 relaxation of a slab in our DFT code (80 atoms): 40 s on 16 vCPUs (Intel Xeon).", "rev-vdW-DF2 single point on a slab in our DFT code, with a search for lower electronic states, 3 runs (80 to 86 atoms): 25 to 295 s each on 16 vCPUs (AMD EPYC, Intel Xeon).", "r²SCAN+rVV10 single point on a slab in our DFT code, with a search for lower electronic states, 2 runs (80 to 86 atoms): 243 to 264 s each on 16 vCPUs (Intel Xeon).", "optB88-vdW single point on a slab in our DFT code, with a search for lower electronic states, 2 runs (80 to 86 atoms): 48 to 99 s each on 16 vCPUs (Intel Xeon).", "RPBE single point on a slab in our DFT code, with a search for lower electronic states, 2 runs (80 to 86 atoms): 28 to 57 s each on 16 vCPUs (AMD EPYC, Intel Xeon).", "searches for saddles and their ends with a learned potential, and not DFT (86 atoms): 16 s on one shared H100.", "rev-vdW-DF2 force constants of an adsorbate by finite differences in our DFT code (86 atoms): 1,255 s on 16 vCPUs (Intel Xeon)."]}